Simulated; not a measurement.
{"formula": "BaSiF6", "space_group": "R-3m", "property": "point defect", "of": {"defect": "Y on Ba's site"}, "method": {"name": "r²SCAN supercell at one k-point, searched from several starting structures in PBEsol, corrected for its size, and set against HSE06's band edges", "program": "VASP 6.6.1, with our DFT code for the band edges and the permittivity, and pydefect 0.10.1 for the correction", "known_error": "Twenty donors' levels were 0.15 eV from measured ones on average, but the seven deeper than 0.1 eV were 0.4 off and the worst 1.4; formation energies were 0.5 eV off for Schottky and Frenkel pairs, nearly all in halides, and a like calculation of neutral oxygen vacancies was 0.8 eV off."}, "notes": ["Charges from +1 to −3 were calculated, in a supercell of 64 atoms whose images lie 9.5 Å apart. There, at one mean-value k-point, away from Γ, VASP relaxed 22 defect structures with PBEsol, and then, with r²SCAN, the best at each charge that the defect held. A relaxation stops, often at its first step in the second functional, once it is predicted to gain under 4 meV more in the first or 8 meV in the second, and that gain is counted. One that runs out of steps may have up to 50 meV left. The size correction (after Kumagai and Oba) uses a static permittivity of 7.1 to 7.4 by axis.", "Each charge's spin was chosen at a k-point that splits degenerate levels, and in PBEsol unless another came close there, so a higher one may be the true one. Only the nearest neighbours are listed, so longer bonds may be left out.", "The remaining notes are on the crystal's structure and ground state.", "The gap of a halide in r²SCAN is typically 25 to 35% too narrow, by our tests."], "caution": "Some of these results are doubtful; see the notes after them.", "values": {"stable_charges": null, "transition_levels": null, "formation_energy_with_fermi_level_at_valence_band_top_eV": null, "formation_energy_with_fermi_level_in_mid_gap_eV": null}, "structure": {"cell": {"a": 7.199, "c": 6.981}, "sites": [["Ba", "3a", 0, 0, 0], ["Si", "3b", 0, 0, 0.5], ["F", "18h", 0.1099, 0.8901, 0.643]], "relaxed_in": "r²SCAN", "starting_structure": "a measured one from the Crystallography Open Database"}, "ground_state": {"method": "r²SCAN", "program": "our DFT code", "energy_above_hull_meV_per_atom": 0, "magnetic_order": "none"}, "notes_on_the_results": {"notes": ["The band edges are HSE06's, by our DFT code, 10.2 eV apart. Aligned by the mean electrostatic potential, HSE06's valence-band top lies 1.15 eV below r²SCAN's, and its conduction-band bottom 0.25 eV above r²SCAN's, whose gap is 8.77 eV with the supercell's settings. Unless it is said below, a deep level stays put while those edges move, so its depth changes by that edge's shift.", "The defect's levels aren't settled, since at a charge of −3 the whole cell rearranged. Started from the same rearrangement, the perfect supercell gains nothing that matters in PBEsol, so the rearrangement is the defect's own, and reaches too far for this cell.", "The study goes on without counting those runs of the defect, so none of the numbers below is settled. That leaves no calculated state at a charge of −3, though one there may be stable. It may lie far lower, so any formation energy below may be far too high, and any charge beyond those that were calculated is a guess. As the Fermi level rises through the gap, the defect's charge goes from +1 to 0, then −1. (+1/0) lies 8.23 eV above the valence-band top and 1.93 eV below the conduction-band bottom. (0/−1) lies 9.65 eV above the valence-band top and 0.51 eV below the conduction-band bottom. A missing state could only deepen the donor level.", "At a charge of +1, it has 9 F at 2.29 to 2.64 Å, where Ba had 12 F at 2.79 to 2.84 Å (of which 3 F are now 3.02 to 3.26 Å away), and lies 0.4 Å off the site. At a charge of 0, with one unpaired electron and 93% of the atoms' spin on one Y, it has 8 F at 2.35 to 2.99 Å, where Ba had 12 F at 2.79 to 2.84 Å (of which 4 F are now 3.00 to 3.45 Å away), and lies 0.6 Å off the site. At a charge of −1, with two unpaired electrons and 84% of the atoms' spin on one Y, it has 5 F at 2.24 to 2.52 Å, where Ba had 12 F at 2.79 to 2.84 Å (of which 7 F are now 3.09 to 3.84 Å away), and lies 1.1 Å off the site.", "Formation energy, not settled: 0.70 eV with the Fermi level in mid-gap (−4.39 eV at the valence-band top and 3.33 eV at the conduction-band bottom), under the conditions of growth that favour the defect most, with chemical potentials, counted from the elements at 0 K, of −5.07 eV for Y and −4.98 eV for Ba, in equilibrium with elemental Si, solid YF₃ from the Materials Project and solid YSiF₇ (structure by analogy). Where the energy is below zero, the defect would form until it had moved the Fermi level.", "At a charge of 0 the defect can capture a hole from the valence-band top, which frees 8.23 eV. Its luminescence isn't settled, since its levels aren't, so these numbers are only for information. The atoms then move, by 7.1 amu^½ Å in mass-weighted distance, and give 1.74 eV to phonons, so the emission peaks at 6.49 eV. Of that relaxation, 0.65 eV is the correction for the cell's size, mostly for the ions' polarisation beyond it. The motion and its forces are only those within the cell. By the forces that set off that motion, the phonons' mean energy is 50 meV, and so the Huang–Rhys factor is 35. That makes the band 0.69 eV wide at half its height in the cold, and 0.80 eV at 300 K. The two states' parabolas cross 6.0 eV up, which is the classical barrier to capture without light. Any error in HSE06's gap passes into these energies.", "At a charge of −3 at least one starting structure didn't settle, or rearranged the whole cell, and is left out. The spin isn't settled, since with no unpaired electrons the charge of −1 lies only about 0.09 eV higher than with two.", "These further numbers aren't settled. A state at a charge of −3 isn't counted, since the whole cell rearranged. If it is counted, then by r²SCAN's own states, at +1, 0, −1, −2 and −3, (+1/−3) lies 2.03 eV below the conduction-band bottom."]}, "run_times": {"this_property": ["Our DFT code, r²SCAN single point (8 atoms, 100 k-points): 5 s on 4 vCPUs (AMD EPYC).", "Our DFT code, HSE06 single point (8 atoms, 54 k-points): 10 s on 16 vCPUs (AMD EPYC).", "Our DFT code, r²SCAN single point with band energies (8 atoms, 160 k-points, bands at 4 k-points): 6 s on 4 vCPUs (AMD EPYC).", "Our DFT code, r²SCAN DFPT Γ-point phonons, permittivity and Born charges with their ground state (8 atoms, 100 k-points, further k-points of its own for the field's response): 11 s on 16 vCPUs (AMD EPYC).", "pydefect, finite-size charge corrections, 28 runs: 2 to 3 s each on 4 vCPUs (AMD EPYC), summing to 59 s.", "Its runs, timed or not, include those on the perfect crystal, and any on an element, but not those behind its hull of competing phases."]}}